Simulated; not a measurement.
{"formula": "LaCuHf2N4", "space_group": "Cmcm", "property": "point defect", "of": {"defect": "La on Hf's site"}, "method": {"name": "r²SCAN supercell at one k-point, searched from several starting structures in PBEsol, relaxed in VASP, given its energies by single points in our DFT code, corrected for its size, and set against HSE06's band edges", "program": "VASP 6.6.1 for the supercells' structures, with our DFT code for their energies, our DFT code for the band edges and the permittivity, and pydefect 0.10.1 for the correction", "known_error": "This sort of defect wasn't checked systematically, but donors' levels deeper than 0.1 eV were 0.4 eV from measured ones on average, and anion vacancies' 0.6 eV; formation energies were 0.5 eV off for Schottky and Frenkel pairs, nearly all in halides, and a like calculation of neutral oxygen vacancies was 0.8 eV off. All those tests but the oxygen vacancies' had VASP's energies for the supercells, and not our DFT code's. The cells weren't relaxed again in our DFT code, which would usually change the energies only slightly."}, "notes": ["Charges from +1 to −1 were calculated, in a supercell of 80 atoms whose images lie 9.9 Å apart. There, at one mean-value k-point, away from Γ, VASP relaxed eight defect structures with PBEsol, and then, with r²SCAN, the best at each charge that the defect held. A relaxation stops, often at its first step in the second functional, once it is predicted to gain under 4 meV more in the first or 8 meV in the second, and that gain is counted. One that runs out of steps may have up to 50 meV left. The size correction (after Kumagai and Oba) uses a static permittivity of 37 to 90 by axis, from our DFT code's perturbation theory with r²SCAN. That functional gives this crystal a direct gap of only 0.50 eV, so the permittivity is a rough one, from a coarse k-mesh that avoids the points of high symmetry.", "Where La has a partly filled d or f shell, its levels are less sure, since r²SCAN misplaces such a shell.", "Only the nearest neighbours are listed, so longer bonds may be left out."], "caution": "Some of these results are doubtful; see the notes after them.", "values": {"host_band_gap_eV": 1.01, "stable_charges": [0, -1], "transition_levels": [{"charges": "0/-1", "above_valence_band_eV": 0.0, "below_conduction_band_eV": 1.0, "kind": "shallow acceptor"}], "formation_energy_with_fermi_level_at_valence_band_top_eV": {"0": 1.68, "-1": 1.68}, "formation_energy_with_fermi_level_in_mid_gap_eV": 1.17, "growth_for_these_energies": {"chemical_potentials_from_elements_at_0_K_eV": {"La": -2.98, "Hf": -4.55}, "in_equilibrium_with": ["the phases into which the crystal would decompose, in its place", "solid LaN₂ from OQMD", "solid LaHf₃N₅ from our own calculations", "solid LaN from our own calculations"]}}, "structure": {"cell": {"a": 3.302, "b": 10.955, "c": 11.208}, "sites": [["La", "4c", 0, 0.1028, 0.25], ["Cu", "4c", 0, 0.8375, 0.25], ["Hf", "8f", 0, 0.3657, 0.0556], ["N", "4a", 0, 0, 0], ["N", "4c", 0, 0.4417, 0.25], ["N", "8f", 0, 0.2634, 0.6051]], "relaxed_in": "r²SCAN", "starting_structure": "a calculated one from the Alexandria database"}, "ground_state": {"method": "r²SCAN", "program": "our DFT code", "energy_above_hull_meV_per_atom": 38, "magnetic_order": "none"}, "notes_on_the_results": {"notes": ["Aligned by the mean electrostatic potential, HSE06's valence-band top lies 0.56 eV below r²SCAN's, and its conduction-band bottom level with r²SCAN's, whose gap is 0.45 eV with the supercell's settings. These values leave out spin–orbit coupling, which hardly changes the ground state's gap. Unless it is said below, a deep level stays put while those edges move, so its depth changes by that edge's shift.", "The formation energies and levels are from single points in our DFT code with r²SCAN, at the same k-point, on the structures that VASP relaxed: the perfect cell's and the defect's at a charge of −1. The elements' energies are our DFT code's too, as the chemical potentials are. The structures, the spins, the orbitals that decide which states count and the band masses are VASP's. So are r²SCAN's own gap and band edges above.", "The level (0/−1) is shallow: no deeper state of its hole was found by a search that began in PBEsol, and a hydrogen-like model with a calculated band mass of 0.65 free-electron masses binds it by under 0.01 eV.", "At a charge of −1, it has 6 N at 2.32 to 2.52 Å and 2 Cu at 2.80 Å, where Hf had 6 N at 2.12 to 2.33 Å and 2 Cu at 2.75 Å.", "By these energies the crystal can't form from N₂ at 1000 K and 1 bar (−1.03 eV for N), so, of the growths that its competing phases allow, the one that needs the least of that gas is taken, whether or not it is the best. These energies put the crystal 38 meV per atom above its competing phases of other formulas, so it is taken as level with them, which narrows the chemical potentials' range or fixes them.", "The remaining notes are on the crystal's structure and ground state.", "In r²SCAN, a gap as narrow as this crystal's is often half the real one, or less."]}, "run_times": {"this_property": ["Our DFT code, r²SCAN single point (16 atoms, 48 k-points): 12 s on 4 vCPUs (AMD EPYC).", "Our DFT code, HSE06 single point with band energies (16 atoms, 96 k-points, bands at 2 k-points): 3.9 min on 16 vCPUs (AMD EPYC).", "Our DFT code, r²SCAN single point with band energies (16 atoms, 96 k-points, bands at 4 k-points): 17 s on 4 vCPUs (AMD EPYC).", "Our DFT code, r²SCAN DFPT permittivity and Born charges with their ground state (16 atoms, 40 k-points): 3.6 min on 16 vCPUs (AMD EPYC).", "Our DFT code, r²SCAN DFPT Γ-point phonons with their ground state (16 atoms, 40 k-points): 23 min on 16 vCPUs (AMD EPYC).", "pydefect, finite-size charge corrections, 9 runs: 2 to 4 s each on 4 vCPUs (Intel Xeon), summing to 22 s.", "Our DFT code, r²SCAN single point, 2 runs (80 atoms, 1 k-point): 55 s (charged cell) and 94 s on 4 vCPUs (Intel Xeon).", "Its runs, timed or not, include those on the perfect crystal, and any on an element, but not those behind its hull of competing phases."]}}